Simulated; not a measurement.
{"formula": "Ba3NpF10", "space_group": "Cmcm", "property": "Mössbauer parameters", "of": {"nucleus": "237Np"}, "method": {"name": "r²SCAN", "program": "dft", "known_error": "In our tests its isomer shifts missed 6 measured ones by 6 mm/s on average, of a range of 92."}, "notes": ["The parameters are for atoms at rest. They are calculated with harder PAW data than usual. Velocities are for the γ ray of 59.54 keV. They are calculated without the U, on the structure and in the magnetic order that r²SCAN+U gave. The coupling is eQVzz, for the ground level's tabulated quadrupole moment Q of +3886 mb (Stone, IAEA, INDC(NDS)-0833, 2021).", "The isomer shift is against NpAl₂, from the density at the nucleus by a straight line that is fitted to the measured shifts of 6 sites. So few sites, of which only one is in a metal, make the known error itself unsure. The one of Np(VI) was missed by 16 mm/s when it was left out of the fit. We haven't compared this nucleus's calculated couplings with measured ones.", "Spin–orbit coupling is left out, which can move the gradients at and beside Np. In our tests it moved some heavy elements' by next to nothing, and Bi's in Bi₂Se₃ by over half.", "The gradients are those of the magnetic state, whose order, uneven filling of the orbitals or slight distortion can give a site a gradient or an asymmetry that the structure's symmetry forbids.", "The remaining notes are on the crystal's structure and ground state.", "The ground state's moments on neptunium are the spins alone, without the orbital moments that spin–orbit coupling brings. The real moments on neptunium, and their order, may be quite different, or they may vanish.", "r²SCAN+U can choose the wrong magnetic order, or give one to a crystal that really has none."], "caution": "The crystal's structure or ground state is in some doubt; see the notes after the results.", "values": {"sites": {"Np": {"isomer_shift_mm_per_s": -6, "quadrupole_coupling_mm_per_s": null}}}, "structure": {"cell": {"a": 11.146, "b": 13.416, "c": 6.28}, "sites": [["Ba", "4c", 0, 0.1092, 0.25], ["Ba", "8g", 0.2164, 0.3898, 0.25], ["Np", "4c", 0, 0.6803, 0.25], ["F", "8e", 0.1361, 0, 0], ["F", "8f", 0, 0.4003, 0.0538], ["F", "8g", 0.1704, 0.5893, 0.25], ["F", "16h", 0.1236, 0.227, 0.5286]], "relaxed_in": "r²SCAN+U (U = 1 eV on Np)", "starting_structure": "a guess, made by putting other elements into another crystal's structure, and relaxing or resizing it with learned potentials"}, "ground_state": {"method": "r²SCAN+U", "program": "dft", "energy_above_hull_meV_per_atom": 0, "magnetic_order": "ferromagnetic", "kind_of_order_is_decided_in_this_method": false}, "notes_on_the_results": {"notes": ["At Np the calculation gives a quadrupole coupling eQVzz of +63.47 mm/s, from Vzz = +32.4 along b and η = 0.78, with Vzz in 10²¹ V/m².", "No quadrupole coupling is given as a value, since the f shell may be partly filled, and this calculation can't be relied on for which of its orbitals are filled.", "No hyperfine field is given, since at Np it usually comes mostly from the 5f electrons' orbital moment, which needs spin–orbit coupling.", "The remaining notes are on the crystal's structure and ground state.", "The magnetic order is undecided, since the lowest states are too close to rank with confidence.", "The electrons with a U may settle in several states, and this is the lowest that a search found in this cell."]}, "run_times": {"this_property": ["r²SCAN single point (28 atoms, 24 k-points, spin-polarised): 77 s on 4 vCPUs (Intel Xeon).", "r²SCAN single point (28 atoms, 90 k-points, spin-polarised): 20 s on 16 vCPUs (AMD EPYC).", "r²SCAN single point with electric field gradients (28 atoms, 90 k-points, spin-polarised, 800 eV cutoff): 51 s on 16 vCPUs (AMD EPYC).", "Together these used 24 vCPU-minutes."]}}